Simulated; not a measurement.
{"formula": "ZrRhIrZn", "space_group": "F-43m", "property": "relaxed structure and formation energy", "method": {"name": "r²SCAN", "program": "our DFT code", "known_error": "On alloys and other crystals with few anions or none in our tests, it missed measured formation enthalpies by 0.05 eV per atom and volumes by 1.5% on average. Its competing phases and elements may have used any of our builds. Put on one zero, their energies agreed within 0.13 meV per atom in nine of ten, but about one magnetic run in fifty ended in another state."}, "notes": ["A learned potential took the relaxation's first steps, and DFT finished it. No distortion of lower symmetry was looked for, except any that an order of spins or orbitals brings, so the crystal may be unstable against one.", "The values with spin–orbit coupling rest on a further run, with no atom moved. All the others leave it out. In our tests on six compounds, our DFT code and VASP differed by 0.01 eV per atom on average in the coupling's effect on the formation energy.", "The hull is built from a list of measured and predicted phases of these elements, in the same method. Most of those were relaxed by a learned potential and then loosely by DFT, which in a few left the potential's cell as it was.", "In our tests the cohesive energies of 22 transition metals missed by 0.4 eV per atom on average, and a compound carries its elements' errors in proportion.", "The states at the Fermi level are averaged over about 0.1 eV.", "The formation energy is relative to ω-Zr (lower in r²SCAN than its usual form), fcc Rh, fcc Ir and hcp Zn.", "Our list of phases has no other structure of this formula, so none was compared."], "structure": {"cell": {"a": 6.283}, "sites": [["Zr", "4a", 0, 0, 0], ["Rh", "4c", 0.25, 0.25, 0.25], ["Ir", "4d", 0.75, 0.75, 0.75], ["Zn", "4b", 0.5, 0.5, 0.5]], "relaxed_in": "r²SCAN", "before_relaxation": {"source": "a calculated one from the Open Quantum Materials Database", "space_group": "F-43m", "cell": {"a": 6.336}, "sites": [["Zr", "4a", 0, 0, 0], ["Rh", "4c", 0.25, 0.25, 0.25], ["Ir", "4d", 0.75, 0.75, 0.75], ["Zn", "4b", 0.5, 0.5, 0.5]]}}, "values": {"formation_energy_eV_per_atom": -0.799, "energy_above_hull_meV_per_atom": 0, "cohesive_energy_eV_per_atom": 5.73, "band_gap_eV": 0.0, "states_at_fermi_level_per_eV_per_atom": 0.12, "unenhanced_sommerfeld_coefficient_mJ_per_K2_per_mol_of_atoms": 0.29, "density_g_per_cm3": 12.09, "volume_Å3_per_atom": 15.5, "magnetic_order": "none", "formation_energy_with_spin_orbit_eV_per_atom": -0.788, "band_gap_with_spin_orbit_eV": 0.0, "states_at_fermi_level_with_spin_orbit_per_eV_per_atom": 0.12, "dimensions_of_bonding": 3, "is_polar": false, "nearest_neighbours_Å": {"Ir–Zn": 2.72, "Zr–Rh": 2.72}, "neighbours": {"Zr": "4 Rh at 2.72 Å, 4 Ir at 2.72 Å and 6 Zn at 3.14 Å", "Rh": "4 Zr at 2.72 Å, 4 Zn at 2.72 Å and 6 Ir at 3.14 Å", "Ir": "4 Zn at 2.72 Å, 4 Zr at 2.72 Å and 6 Rh at 3.14 Å", "Zn": "4 Ir at 2.72 Å, 4 Rh at 2.72 Å and 6 Zr at 3.14 Å"}, "lowest_mixture_of_other_formulas": [{"formula": "ZrRh2Zn", "space_group": "Fm-3m", "share_of_atoms": 0.455, "formation_energy_eV_per_atom": -0.848, "structure_is_from": "the Materials Project"}, {"formula": "ZrIrZn", "space_group": "Cmcm", "share_of_atoms": 0.239, "formation_energy_eV_per_atom": -0.81, "structure_is_from": "Alexandria"}, {"formula": "ZrIr3", "space_group": "Pm-3m", "share_of_atoms": 0.227, "formation_energy_eV_per_atom": -0.802, "structure_is_from": "the Materials Project"}, {"formula": "Rh2Zn5", "space_group": "Pbam", "share_of_atoms": 0.08, "formation_energy_eV_per_atom": -0.411, "structure_is_by_analogy": true}], "energy_above_that_mixture_meV_per_atom": -5}, "notes_on_the_results": {"notes": ["No lower state came from starting with parallel spins.", "Its electrons could fill whole bands, but these overlap the next by at least 0.90 eV."]}, "run_times": {"relaxation_and_ground_state": ["The learned potential PET-MAD, first guess at the structure, which DFT may not use (4 atoms): 11 s on 4 vCPUs (Intel Xeon).", "Our DFT code, r²SCAN single point, 4 runs (4 atoms): from 5 s (5×5×5 k-mesh, spin-polarised) to 6 s (8×8×8 k-mesh, spin-polarised, light settings) on 4 vCPUs (AMD EPYC), summing to 21 s.", "Our DFT code, r²SCAN relaxation, 2 runs (4 atoms, 4 steps): 7 s (9×9×9 k-mesh) and 16 s (15×15×15 k-mesh) on 4 vCPUs (AMD EPYC).", "Our DFT code, r²SCAN single point with band energies (4 atoms, 9×9×9 k-mesh, bands at 132 k-points): 9 s on 4 vCPUs (AMD EPYC).", "Our DFT code, r²SCAN single point with density of states (4 atoms, 13×13×13 k-mesh): 11 s on 4 vCPUs (AMD EPYC).", "Our DFT code, r²SCAN+SOC single point with density of states (4 atoms, 13×13×13 k-mesh): 9 s on 16 vCPUs (AMD EPYC).", "Together these used 7.4 vCPU-minutes."]}}